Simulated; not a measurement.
{"material": "amorphous W₅₀Ir₄₀Ta₁₀", "nominal_atomic_percent": {"Ir": 40.0, "Ta": 10.0, "W": 50.0}, "how_its_cells_were_made": "The learned potential PET-MAD-S 1.6 cooled 6 melts of about 100 atoms (starting temperature 2900 to 3400 K) at 24 to 220 K/ps, with its pressure corrected to DFT's, to 45% of their starting temperature, and then to 300 K in a few ps. VASP, in r²SCAN at one k-point, without spin, then relaxed each glass's atoms and volume at 0 K. So fast a quench leaves more disorder than a real glass has, and the composition may really crystallise or unmix.", "cells": 5, "density": {"method": "The volume that VASP's r²SCAN gave after the learned potential's quench.", "known_error": "Against 31 measured amorphous metals it was 3% high on average, and its root-mean-square error in a change was 9%.", "g_per_cm3": 19.5}, "resistivity": {"method": "Calculated by the Kubo–Greenwood formula, in r²SCAN without spin, by our plane-wave PAW DFT code, at 500 eV on a shifted 3×3×3 mesh. The formula's delta function is broadened to a half-width of 0.1 eV at 1/e of its height. The cells' conductivities are averaged over the axes and then over the cells. The structure is VASP's relaxed one, with no thermal motion, so the temperature enters only by the Fermi function. Spin–orbit coupling, localisation beyond the cell, and a real sample's impurities, voids and surfaces are left out.", "known_error": "It narrowly missed our bar on 93 measured amorphous metals with under 40% of Mn, Fe and Co. It was about 10% low on average, and the root-mean-square error of the logarithm was 26% (32% among films), against 53% for one constant. By a split made afterwards, the 71 that are based on transition metals give 21% against 28%, with 83% of clearly different pairs in the right order, where our bar is 85%. All ten that measure over 300 µΩ cm came out at 0.4 to 0.7 of that. Only one of the 93 held nitrogen, and none was a boride or phosphide of an early transition metal.", "numerical_tests": "In tests on other cells, a 4×4×4 mesh moved seven resistivities by −2 to +7%. In PBEsol, 200 atoms moved three glasses' by about 1%, and raised a better conductor's by 19%. Our own sum on VASP's matrix elements agreed within 3% in three cells, in r²SCAN and PBEsol.", "cautions": ["Some of these results are doubtful; see the notes after them."], "at_300_k_microohm_cm": 164.0, "its_standard_error_over_the_cells": 3.0, "by_cell_microohm_cm": {"1": 155.0, "2": 164.0, "3": 172.0, "4": 166.0, "5": 165.0}, "at_other_broadenings_microohm_cm": {"0.05 eV": 176.0, "0.2 eV": 154.0, "0.4 eV": 144.0}, "notes_on_the_results": {"cautions": ["In cells 1, 2, 3 and 5, the program found no broadening at which the conductivity is level at 300 K.", "Among the checked alloys that were calculated at 100 to 200 µΩ cm, one constant did as well as this method (22%), so a small difference from another such alloy may not be real."]}}, "thermal_conductivity": {"method": "The electrons' part is from the same Kubo–Greenwood sums, in r²SCAN without spin, by our plane-wave PAW DFT code. The vibrations' part is by the harmonic theory of Allen and Feldman, in r²SCAN without spin, by our plane-wave PAW DFT code. That relaxed the atoms of cells 1 and 2 again, and found the force constants by perturbation theory, at 500 eV and Γ with the levels smeared by 0.2 eV. They were interpolated to 4×4×4 wavevectors, and the theory's delta function was given a standard deviation of 0.44 meV. The structure is frozen at every temperature. Anharmonicity and the long free paths of sound waves are left out.", "known_error": "It failed our check on 17 totals from laboratories, with a root-mean-square error of the logarithm of 44%, against 42% for a guess from one resistivity for all. Without one paper's three Fe–Sn films, whose values are indirect, those are 27 and 39%. By a split made afterwards, the seven non-magnetic ones, all bulk glasses of Zr or Pd, give 9 and 15%, but are too few to judge by. The electrons' part has the resistivity's error. In five non-magnetic glasses the vibrations' part was 0.4 to 0.8 of what the measured total leaves after the Wiedemann–Franz law. Only room temperature was compared.", "total_at_300_k_w_per_m_k": 5.13, "electrons_part_at_300_k_w_per_m_k": 4.52, "their_lorenz_number_v2_per_k2": 2.47e-08, "vibrations_part_at_300_k_w_per_m_k": 0.61, "total_by_temperature_w_per_m_k": {"100 K": 1.99, "150 K": 2.8, "200 K": 3.58, "250 K": 4.35, "300 K": 5.13, "400 K": 6.71, "500 K": 8.32, "600 K": 9.98}}, "thermopower": {"method": "The same Kubo–Greenwood sums, in r²SCAN without spin, by our plane-wave PAW DFT code.", "known_error": "It isn't converged in the mesh or the broadening, and halving or doubling that flipped its sign in about a third of 270 alloys. In three papers' nine glasses, eight of them based on Ca or Ga, its sign was right, and its root-mean-square error was 4 µV/K, against 6 for guessing zero. It didn't follow their changes with composition.", "at_300_k_microvolt_per_k": 1.1, "its_standard_error_over_the_cells": 2.0, "at_other_broadenings_microvolt_per_k": {"0.05 eV": 0.6, "0.2 eV": 1.2}}, "density_of_states": {"method": "Our sums over the same levels, in r²SCAN without spin, by our plane-wave PAW DFT code, each broadened by exp(−x²/s²) with s = 0.15 eV, and counting both spins.", "known_error": "It wasn't checked against measurements. A measured Sommerfeld coefficient is larger than the bare one, by the electrons' coupling to vibrations and spins.", "at_the_fermi_level_per_ev_and_atom": 0.66, "bare_sommerfeld_coefficient_mj_per_k2_and_mole_of_atoms": 1.6, "by_depth_below_the_fermi_level_per_ev_and_atom": {"0.5 eV": 0.79, "1 eV": 0.89, "1.5 eV": 0.97, "2 eV": 1.01, "2.5 eV": 1.05, "3 eV": 1.1, "3.5 eV": 1.11, "4 eV": 1.13, "4.5 eV": 1.14, "5 eV": 1.05, "5.5 eV": 0.89, "6 eV": 0.95, "6.5 eV": 0.88, "7 eV": 0.34, "7.5 eV": 0.15, "8 eV": 0.15}}, "thermodynamics": {"method": "Our harmonic sums over the modes of cells 1 and 2, in r²SCAN without spin, by our plane-wave PAW DFT code, at constant volume and with no part for electrons or spins.", "known_error": "They weren't checked against measurements. They leave out anharmonicity, expansion, the glass transition and the configurational entropy.", "heat_capacity_j_per_g_k": {"100 K": 0.0979, "150 K": 0.115, "200 K": 0.123, "250 K": 0.126, "300 K": 0.128, "400 K": 0.131, "500 K": 0.132, "600 K": 0.132}, "vibrational_entropy_at_300_k_j_per_k_and_mole_of_atoms": 39.0, "zero_point_energy_mev_per_atom": 24.7}, "notes_on_the_results": {"remarks": ["3 of the 6 melts showed Bragg peaks at first, and ended amorphous only when cooled again, faster.", "One melt gave no relaxation. The relaxation stalled."]}, "run_times": ["r²SCAN ground state and Kubo–Greenwood sums in our DFT code, 5 runs (100 atoms): 353 to 426 s each on 16 vCPUs (AMD EPYC).", "r²SCAN relaxation, perturbation theory and Allen–Feldman sums in our DFT code, 2 runs (100 atoms): 910 to 935 s each on 16 vCPUs (AMD EPYC)."]}